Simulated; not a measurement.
{"material": "amorphous Zr₆₂Ba₃₈ oxide", "family": "amorphous high-κ oxides", "design": {"base": "Zr", "second": "Ba", "second_percent": 38, "third": null, "third_percent": 0, "fourth": null, "fourth_percent": 0, "nitrogen": 0}, "nominal_atomic_percent": {"Ba": 14.5, "O": 61.83, "Zr": 23.66}, "method": "One cell of this glass, which learned potentials quenched from the melt and DFT then relaxed. One cell's values scatter about the glass's. Springs kept the hot anions from pairing. So fast a quench leaves more disorder than a real glass has, and the composition may really crystallise or unmix. VASP then calculated the cells in r²SCAN+rVV10 at one k-point, without spin. A learned potential proposes how the ions follow a strain or a field, and directions in which it slides are pinned. That can leave one cell's modulus a fifth too high. The moduli are Voigt's averages, an upper bound. Neighbours are counted within 1.32 times the cation's usual distance to its three nearest anions, and their means are over the cations. The mean bond length averages each kind of bond's median. The formation energy is from the elements' crystals and molecules, with no correction. The electrons' responses are plain r²SCAN's. The spectrum is of independent electrons on a finer mesh, with the empty bands raised by HSE06's shift. Tauc's line is fitted where α is 30,000 to 200,000 per cm, and no gap is given where it ends well below the cells' lowest transitions. The index is at 633 nm, from ε∞ in a finite field, with that spectrum's dispersion.", "check_against_measurements": {"summary": "Against measurements on dense films and bulk glasses of oxides and oxynitrides, this method's mean error, and its root-mean-square error in a change, were: density 1% low and 5% (45 cases); Young's modulus 18% low and 21% (29 cases); index 1% high and 3% (34 cases); dielectric constant κ 3% low and 37% (76 cases); Tauc gap 13% low and 23% (31 cases, and 1 with no value). Over amorphous materials of all sorts, they were 1% high and 2% for 50 bond lengths, and 1% high and 13% for 53 coordination numbers. No formation energy or thermal conductivity was compared.", "properties": {"density": {"bar": "met", "least_change_taken_as_resolved": "12%"}, "Young's modulus": {"bar": "missed, with an error in a change of 21% (23% among films), against a bar of 11% and 64% for predicting no change", "least_change_taken_as_resolved": "26%"}, "refractive index": {"bar": "missed, with an error in a change of 4.1% among films, against a bar of 3.5% and 19% for predicting no change", "least_change_taken_as_resolved": "7%"}, "dielectric constant κ": {"bar": "missed, with an error in a change of 37% (45% among films), against a bar of 15% and 90% for predicting no change", "least_change_taken_as_resolved": "57%"}, "Tauc gap": {"bar": "missed, with an error in a change of 23%, against a bar of 9% and 39% for predicting no change", "least_change_taken_as_resolved": "26%"}, "mean bond length": {"bar": "missed, with an error in a change of 2.7% among films, against a bar of 2% and 22% for predicting no change", "least_change_taken_as_resolved": "4%"}, "mean coordination number": {"bar": "missed, with an error in a change of 13% (15% among films), against a bar of 10% and 69% for predicting no change", "least_change_taken_as_resolved": "17%"}}}, "known_limit": "In the comparison with measurements, five of nine films with much La or Zr had a calculated κ of 1.6 to 1.8 times the measured one, though two of LaLuO₃ had a third too little. So a rise in κ that comes from adding either may not be real.", "atoms_in_the_cell": {"Ba": 14, "O": 62, "Zr": 24}, "density_g_per_cm3": 5.132, "youngs_modulus_gpa": 64.198, "mean_coordination": 6.263, "mean_bond_length_angstrom": 2.378, "formation_energy_ev_per_atom": -3.514, "static_dielectric_constant": 18.199, "refractive_index": 1.971, "tauc_gap_ev": 5.349, "bulk_modulus_gpa": 68.0, "shear_modulus_gpa": 23.907, "electronic_dielectric_constant": 3.767, "hse06_gap_between_levels_at_gamma_ev": 5.134, "failures": [], "structure_from_the_learned_potential": {"cubic_cell_side_angstrom": 11.832, "positions_angstrom": {"Ba": [[1.457, 8.694, 9.93], [3.121, 6.737, 3.075], [4.237, 10.859, 0.048], [1.315, 11.079, 2.156], [7.721, 4.697, 9.814], [3.738, 1.666, 3.331], [7.256, 7.348, 1.049], [11.571, 4.725, 4.139], [5.639, 4.459, 5.729], [10.666, 1.596, 10.459], [9.045, 10.592, 0.525], [9.83, 9.821, 7.772], [8.558, 10.588, 4.394], [1.504, 3.442, 7.965]], "O": [[6.543, 0.134, 11.604], [5.829, 7.096, 7.657], [11.065, 0.258, 0.89], [9.32, 5.38, 5.596], [7.797, 2.973, 6.14], [0.196, 6.115, 1.861], [3.147, 4.998, 9.91], [0.217, 5.485, 7.093], [8.284, 8.4, 5.853], [7.506, 0.279, 7.435], [9.584, 3.204, 3.236], [4.728, 2.064, 6.912], [8.741, 2.303, 0.426], [11.095, 10.68, 5.421], [9.828, 8.02, 0.426], [5.108, 6.809, 10.255], [8.783, 0.715, 2.779], [6.609, 6.785, 4.693], [0.149, 1.216, 3.747], [0.455, 8.513, 6.88], [0.295, 6.348, 10.68], [3.816, 11.364, 6.24], [7.227, 4.46, 0.64], [4.997, 6.007, 1.318], [4.004, 10.833, 2.8], [10.803, 8.759, 9.746], [9.488, 3.259, 8.543], [9.67, 6.038, 8.669], [0.907, 3.245, 10.706], [10.563, 0.584, 7.702], [2.503, 10.941, 9.517], [3.139, 1.961, 9.327], [8.849, 11.335, 9.937], [4.958, 2.977, 10.992], [9.414, 1.122, 5.359], [5.105, 0.2, 8.646], [6.977, 9.583, 8.143], [1.935, 9.89, 4.416], [11.637, 9.232, 2.713], [5.555, 4.314, 8.388], [2.78, 1.357, 0.721], [4.178, 4.228, 3.462], [6.022, 10.26, 5.395], [2.911, 7.53, 8.221], [10.68, 7.431, 4.355], [11.2, 3.332, 1.314], [4.362, 8.196, 5.037], [11.12, 2.968, 6.34], [8.631, 8.456, 2.906], [9.16, 5.927, 2.55], [2.464, 4.604, 0.637], [8.006, 7.303, 10.339], [7.084, 3.979, 3.512], [9.986, 5.129, 11.635], [5.621, 2.288, 1.692], [1.461, 0.974, 6.937], [7.022, 1.925, 9.667], [6.176, 9.648, 10.667], [2.911, 7.841, 0.258], [1.452, 7.064, 4.828], [3.117, 5.265, 6.856], [6.265, 1.152, 4.601]], "Zr": [[3.686, 6.159, 11.608], [3.915, 10.073, 4.634], [6.965, 11.34, 9.497], [11.534, 0.871, 5.875], [0.331, 4.855, 0.182], [3.004, 0.234, 8.088], [6.247, 8.286, 6.042], [2.831, 2.843, 11.311], [6.496, 8.131, 9.437], [8.623, 6.925, 4.459], [8.019, 2.251, 4.225], [4.166, 5.94, 8.462], [6.761, 2.057, 0.004], [10.178, 4.752, 7.239], [5.756, 0.359, 6.368], [10.207, 7.058, 10.403], [10.571, 1.56, 2.32], [5.161, 2.428, 8.939], [5.683, 4.227, 2.168], [10.635, 7.597, 2.197], [1.63, 6.856, 6.766], [0.217, 8.937, 4.886], [8.932, 1.737, 7.289], [9.136, 4.208, 1.399]]}}, "structure_relaxed_by_dft": {"cubic_cell_side_angstrom": 11.82, "positions_angstrom": {"Ba": [[1.447, 8.694, 9.965], [3.084, 6.703, 3.047], [4.233, 10.904, 0.02], [1.324, 11.062, 2.091], [7.73, 4.666, 9.795], [3.757, 1.644, 3.311], [7.229, 7.352, 0.969], [11.582, 4.781, 4.145], [5.626, 4.405, 5.75], [10.737, 1.528, 10.437], [9.012, 10.575, 0.557], [9.808, 9.787, 7.731], [8.516, 10.6, 4.351], [1.405, 3.466, 8.025]], "O": [[6.572, 0.126, 11.62], [5.788, 7.077, 7.635], [11.057, 0.238, 0.903], [9.326, 5.411, 5.49], [8.015, 3.132, 6.249], [0.21, 6.137, 1.849], [3.167, 4.954, 9.932], [0.132, 5.452, 6.987], [8.255, 8.41, 5.803], [7.493, 0.268, 7.482], [9.61, 3.244, 3.243], [4.722, 2.035, 6.936], [8.792, 2.27, 0.446], [11.061, 10.665, 5.403], [9.817, 8.013, 0.36], [5.08, 6.828, 10.245], [8.779, 0.79, 2.829], [6.577, 6.755, 4.69], [0.134, 1.207, 3.736], [0.411, 8.502, 6.851], [0.306, 6.326, 10.615], [3.796, 11.336, 6.252], [7.231, 4.396, 0.632], [5.012, 5.985, 1.314], [4.055, 10.825, 2.791], [10.8, 8.729, 9.694], [9.573, 3.206, 8.621], [9.64, 5.994, 8.594], [0.912, 3.252, 10.713], [10.587, 0.561, 7.741], [2.455, 10.965, 9.534], [3.121, 1.97, 9.335], [8.855, 11.304, 9.935], [4.967, 2.95, 11.012], [9.381, 1.075, 5.432], [5.086, 0.188, 8.679], [6.91, 9.584, 8.109], [1.928, 9.88, 4.359], [11.599, 9.253, 2.659], [5.543, 4.302, 8.395], [2.796, 1.369, 0.732], [4.182, 4.196, 3.464], [6.003, 10.261, 5.365], [2.835, 7.483, 8.254], [10.643, 7.458, 4.293], [11.201, 3.353, 1.306], [4.341, 8.185, 5.019], [11.092, 2.932, 6.312], [8.588, 8.483, 2.831], [9.143, 5.945, 2.501], [2.462, 4.62, 0.658], [7.999, 7.265, 10.268], [7.097, 3.996, 3.56], [9.975, 5.132, 11.6], [5.659, 2.276, 1.718], [1.453, 1.005, 6.935], [7.031, 1.914, 9.676], [6.21, 9.615, 10.686], [2.911, 7.85, 0.304], [1.431, 7.068, 4.814], [3.073, 5.236, 6.865], [6.338, 1.24, 4.723]], "Zr": [[3.687, 6.166, 11.612], [3.898, 10.062, 4.621], [6.965, 11.321, 9.521], [11.516, 0.872, 5.861], [0.336, 4.868, 0.17], [2.98, 0.259, 8.081], [6.226, 8.27, 6.023], [2.847, 2.872, 11.307], [6.474, 8.116, 9.403], [8.582, 6.93, 4.396], [8.102, 2.305, 4.307], [4.135, 5.922, 8.452], [6.802, 2.06, 0.031], [10.069, 4.669, 7.158], [5.755, 0.308, 6.406], [10.188, 7.022, 10.33], [10.567, 1.585, 2.294], [5.151, 2.419, 8.955], [5.712, 4.22, 2.197], [10.609, 7.61, 2.146], [1.562, 6.835, 6.762], [0.198, 8.935, 4.847], [8.951, 1.696, 7.385], [9.15, 4.21, 1.388]]}}, "run_times": ["melt and quench on the learned potential PET-MAD-S 1.6 (with VASP's single points, to correct its pressure), 6 runs (100 to 102 atoms): 8,282 to 8,746 s each on 4 vCPUs (AMD EPYC).", "r²SCAN+rVV10 relaxation in VASP, 6 runs (100 to 102 atoms): 699 to 2,907 s each on 16 vCPUs (AMD EPYC, Intel Xeon).", "r²SCAN response to a field in VASP, 4 runs (100 to 102 atoms): 1,677 to 3,424 s each on 16 vCPUs (AMD EPYC, Intel Xeon).", "r²SCAN+rVV10 force constants in VASP, 4 runs (100 to 102 atoms): 740 to 1,029 s each on 16 vCPUs (AMD EPYC, Intel Xeon).", "r²SCAN+rVV10 elastic constants in VASP, 6 runs (100 to 102 atoms): 1,202 to 2,801 s each on 16 vCPUs (AMD EPYC, Intel Xeon).", "HSE06 levels in VASP, 4 runs (100 to 102 atoms): 238 to 634 s each on 16 vCPUs (AMD EPYC).", "r²SCAN optical spectrum in VASP, 4 runs (100 to 102 atoms): 773 to 1,175 s each on 16 vCPUs (AMD EPYC, Intel Xeon)."]}